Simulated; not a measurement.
{"formula": "Ba2CaMnV2F14", "space_group": "C2/c", "property": "band gap", "method": {"name": "HSE06, without phonons or spin–orbit coupling", "program": "dft", "known_error": "In our tests on 44 magnetic insulators of 3d metals, HSE06 missed the measured gap, mostly an edge of absorption, by 0.7 eV on average, and was usually too wide."}, "notes": ["Whether the gap is direct is judged in the zone of the magnetic cell, which is twice as large as the crystal's primitive cell and folds its bands.", "Excitations within a partly filled d shell can absorb light far below this gap.", "The remaining notes are on the crystal's structure and ground state.", "r²SCAN+U can choose the wrong magnetic order, or give one to a crystal that really has none."], "structure": {"cell": {"a": 13.743, "b": 5.392, "c": 15.009, "beta": 91.88}, "sites": [["Ba", "8f", 0.1908, 0.4579, 0.1221], ["Ca", "4e", 0, 0.9458, 0.25], ["Mn", "4a", 0, 0, 0], ["V", "8f", 0.1207, 0.4983, 0.876], ["F", "8f", 0.009, 0.4003, 0.6562], ["F", "8f", 0.0567, 0.0968, 0.1235], ["F", "8f", 0.0867, 0.3182, 0.4855], ["F", "8f", 0.1253, 0.2223, 0.2981], ["F", "8f", 0.1292, 0.2045, 0.9522], ["F", "8f", 0.1611, 0.2806, 0.7754], ["F", "8f", 0.2476, 0.0528, 0.5881]], "relaxed_in": "r²SCAN+U (U = 1.7 eV on Mn and 1 eV on V)", "starting_structure": "a calculated one from the Materials Project"}, "values": {"band_gap_eV": 3.6, "gap_type": "direct", "least_direct_gap_eV": 3.6, "sizes_of_the_largest_moments_within_atomic_spheres_μB": {"Mn": 4.21, "V": 1.51}}, "ground_state": {"method": "r²SCAN+U", "program": "dft", "energy_above_hull_meV_per_atom": 0, "band_gap_eV": 1.86, "magnetic_order": "antiferromagnetic"}, "run_times": {"this_property": ["HSE06 single point with band energies (80 atoms, 6 k-points, bands at 2 k-points, spin-polarised): 2.7 min on 32 vCPUs (AMD EPYC)."]}}